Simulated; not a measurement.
{"formula": "MgCO3", "space_group": "R-3c", "property": "the elastic constants, and the bulk, shear and Young's moduli", "method": {"name": "small strains, starting from the crystal as relaxed in revTPSS", "program": "VASP 6.6.1", "run_in": "revTPSS", "as_run": ["VASP strained the relaxed crystal, in revTPSS."], "by_quantity": ["bulk modulus: revTPSS, Hill's mean"], "in_general": "The cell is strained slightly along each independent direction, its atoms are relaxed, and the elastic constants are read from the stresses, in the ground state's own method and magnetic order. The moduli are Hill's means for a dense polycrystal at 0 K. They say how a perfect crystal gives at first, and nothing of when it yields or breaks. Our DFT code, VASP or ABINIT gives the forces and stresses, and our own scripts fit the constants to them. Outside our DFT code they also relax the atoms, and they correct VASP's stress for its cutoff."}, "notes": ["VASP strained the relaxed crystal, in revTPSS."], "values": {"bulk_modulus_in_GPa": 110, "shear_modulus_in_GPa": 68, "Young's_modulus_in_GPa": 168}, "structure": {"cell": {"a": 4.658, "c": 15.007}, "sites": [["Mg", "6b", 0, 0, 0], ["C", "6a", 0, 0, 0.25], ["O", "18e", 0.2775, 0, 0.25]], "relaxed_in": "revTPSS", "starting_structure": "a measured one from the Crystallography Open Database"}, "notes_on_the_results": {"notes": ["Elastic constants in GPa (atoms relaxed under strains of about 1%, x along a and y in the plane of a and b): C₁₁ = 254, C₁₂ = 72.2, C₁₃ = 56.6, C₃₃ = 147, C₄₄ = 55.9, C₁₄ = 19.8.", "A polycrystal, by Hill's mean: bulk modulus 110 GPa, shear modulus 67.6 GPa, Young's modulus 168 GPa, Poisson's ratio 0.24."]}, "run_times": {"this_calculation": ["The learned potential PET-OMat, finite-difference Hessian to precondition DFT's relaxation, 4 runs (10 atoms): 15 to 17 s each on 4 vCPUs (AMD EPYC), summing to 65 s.", "VASP, revTPSS relaxation in a fixed cell for the elastic constants, 4 runs (10 atoms, 200 k-points): from 86 s (2 steps) to 1.8 min (3 steps) on 16 vCPUs, summing to 6.3 min.", "Together these used 1.8 vCPU-hours."]}}